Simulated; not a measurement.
{"material": "amorphous In₄₆Zn₃₆Sn₁₈ oxide", "family": "amorphous oxide semiconductors", "design": {"base": "In", "second": "Sn", "second_percent": 18, "third": "Zn", "third_percent": 36, "fourth": null, "fourth_percent": 0}, "nominal_atomic_percent": {"In": 19.09, "O": 58.51, "Sn": 7.47, "Zn": 14.94}, "method": "One cell of this glass, which learned potentials quenched from the melt and DFT then relaxed. One cell's values scatter about the glass's. Springs kept the hot anions from pairing. So fast a quench leaves more disorder than a real glass has, and the composition may really crystallise or unmix. VASP then calculated the cells in r²SCAN+rVV10 at one k-point, without spin. A cell counts as relaxed if no force is over 0.15 eV/Å. A learned potential proposes how the ions follow a strain or a field, and directions in which it slides are pinned. That can leave one cell's modulus a fifth too high. The moduli are Voigt's averages, an upper bound. Neighbours are counted within 1.32 times the cation's usual distance to its three nearest anions, and their means are over the cations. The mean bond length averages each kind of bond's median. The formation energy is from the elements' crystals and molecules, whose runs had their own cutoff and k-meshes, with no correction. The electrons' responses are plain r²SCAN's. ε∞ is from our DFT code, by perturbation theory on a 3×3×3 mesh, with the cells as VASP had relaxed them. The ions' part of κ is VASP's, with Born charges from a finite field at one k-point. The spectrum is VASP's, of independent electrons on a 3×3×3 mesh, with the empty bands raised by HSE06's shift. Tauc's line is fitted where α is 30,000 to 200,000 per cm, and no gap is given where it ends well below the cells' lowest transitions. The index is at 633 nm, from our DFT code's ε∞, with that spectrum's dispersion.", "check_against_measurements": {"summary": "Against measurements on dense films and bulk glasses of oxides and oxynitrides, this method's mean error, and its root-mean-square error in a change, were: density 1% low and 5% (45 cases); Young's modulus 18% low and 21% (29 cases); index 1% high and 3% (34 cases); dielectric constant κ 3% low and 37% (76 cases); Tauc gap 13% low and 23% (31 cases, and 1 with no value). Over amorphous materials of all sorts, they were 1% high and 2% for 50 bond lengths, and 1% high and 13% for 53 coordination numbers. No formation energy or thermal conductivity was compared. Those cases had ε∞ from VASP's finite field at one k-point, so the index and κ with our DFT code's ε∞ haven't been compared with measurements.", "properties": {"density": {"bar": "met", "least_change_taken_as_resolved": "12%"}, "Young's modulus": {"bar": "missed, with an error in a change of 21% (23% among films), against a bar of 11% and 64% for predicting no change", "least_change_taken_as_resolved": "26%"}, "refractive index": {"bar": "missed, with an error in a change of 4.1% among films, against a bar of 3.5% and 19% for predicting no change", "least_change_taken_as_resolved": "7%"}, "dielectric constant κ": {"bar": "missed, with an error in a change of 37% (45% among films), against a bar of 15% and 90% for predicting no change", "least_change_taken_as_resolved": "57%"}, "mean bond length": {"bar": "missed, with an error in a change of 2.7% among films, against a bar of 2% and 22% for predicting no change", "least_change_taken_as_resolved": "4%"}, "mean coordination number": {"bar": "missed, with an error in a change of 13% (15% among films), against a bar of 10% and 69% for predicting no change", "least_change_taken_as_resolved": "17%"}}}, "atoms_in_the_cell": {"In": 18, "O": 58, "Sn": 8, "Zn": 15}, "density_g_per_cm3": 6.484, "youngs_modulus_gpa": 106.83, "mean_coordination": 5.268, "mean_bond_length_angstrom": 2.092, "formation_energy_ev_per_atom": -1.716, "static_dielectric_constant": 14.554, "refractive_index": 2.17, "bulk_modulus_gpa": 107.871, "shear_modulus_gpa": 40.013, "electronic_dielectric_constant": 4.395, "hse06_gap_between_levels_at_gamma_ev": 1.92, "failures": [], "structure_from_the_learned_potential": {"cubic_cell_side_angstrom": 10.826, "positions_angstrom": {"In": [[2.94, 7.255, 8.196], [6.074, 8.444, 10.095], [0.607, 4.836, 3.498], [4.965, 9.629, 7.312], [5.579, 7.655, 2.576], [10.4, 8.038, 4.188], [0.52, 2.653, 5.995], [8.36, 6.128, 9.873], [7.908, 5.293, 2.65], [10.443, 8.939, 9.445], [2.545, 7.885, 4.679], [10.334, 6.069, 6.71], [7.184, 3.144, 0.109], [5.263, 2.767, 3.266], [4.392, 1.841, 9.753], [3.496, 9.991, 1.842], [3.761, 4.729, 0.686], [5.713, 4.831, 8.491]], "O": [[7.148, 9.291, 2.86], [7.678, 4.236, 9.15], [2.306, 8.826, 0.538], [5.188, 3.805, 10.284], [8.818, 1.926, 10.233], [8.942, 4.83, 0.68], [0.762, 6.386, 4.922], [8.301, 10.153, 5.676], [5.268, 9.315, 0.984], [9.48, 4.171, 3.444], [9.264, 7.243, 8.278], [0.168, 2.327, 1.439], [6.522, 3.832, 1.976], [6.235, 8.014, 6.373], [5.097, 0.702, 2.738], [3.584, 0.476, 8.264], [6.763, 9.692, 8.419], [1.46, 8.917, 8.533], [1.744, 3.586, 4.616], [9.271, 9.998, 8.143], [3.217, 0.604, 0.219], [4.224, 8.672, 9.111], [7.127, 7.053, 1.088], [2.798, 0.607, 5.287], [10.678, 4.132, 9.29], [10.803, 10.364, 0.101], [10.224, 1.324, 4.631], [9.841, 9.541, 2.728], [1.4, 5.913, 7.607], [2.509, 3.052, 10.303], [7.835, 9.732, 0.183], [3.25, 8.667, 6.52], [0.542, 0.919, 7.121], [7.097, 2.392, 4.402], [1.403, 8.061, 2.882], [4.576, 3.093, 5.274], [8.08, 1.8, 7.399], [8.233, 1.001, 2.241], [9.421, 6.848, 2.669], [0.888, 9.353, 5.193], [6.683, 4.664, 6.494], [3.83, 6.169, 4.716], [5.388, 0.574, 6.097], [4.307, 5.784, 7.266], [9.94, 4.041, 6.605], [1.339, 5.349, 1.584], [3.488, 3.138, 2.067], [2.891, 5.733, 9.817], [4.148, 6.503, 1.606], [1.852, 0.339, 2.526], [9.784, 7.55, 0.082], [6.502, 6.694, 9.163], [2.396, 3.282, 7.242], [9.079, 7.422, 5.693], [6.193, 1.204, 10.708], [4.152, 8.969, 3.614], [6.513, 6.295, 3.88], [5.193, 2.669, 7.845]], "Sn": [[5.628, 6.222, 5.686], [6.595, 10.822, 1.49], [3.679, 1.756, 6.655], [1.762, 4.363, 8.875], [8.575, 8.4, 1.576], [8.108, 8.641, 7.018], [6.573, 2.57, 6.281], [2.079, 1.943, 1.245]], "Zn": [[2.722, 9.887, 9.738], [3.084, 4.611, 5.635], [1.048, 0.289, 4.313], [8.475, 10.518, 3.859], [1.574, 10.063, 6.903], [9.117, 3.296, 8.217], [0.759, 9.559, 1.661], [10.18, 3.386, 0.119], [8.912, 2.384, 3.646], [10.503, 6.077, 1.11], [9.64, 0.804, 0.851], [9.54, 0.5, 6.59], [4.541, 10.682, 4.491], [7.939, 0.422, 9.091], [2.342, 7.117, 1.448]]}}, "structure_relaxed_by_dft": {"cubic_cell_side_angstrom": 10.804, "positions_angstrom": {"In": [[2.924, 7.242, 8.176], [6.054, 8.4, 10.071], [0.632, 4.816, 3.488], [4.951, 9.615, 7.304], [5.573, 7.648, 2.57], [10.369, 8.022, 4.182], [0.522, 2.638, 5.99], [8.367, 6.097, 9.835], [7.901, 5.276, 2.655], [10.434, 8.932, 9.422], [2.537, 7.87, 4.669], [10.297, 6.035, 6.694], [7.166, 3.136, 0.119], [5.239, 2.767, 3.271], [4.381, 1.841, 9.725], [3.496, 9.973, 1.827], [3.733, 4.722, 0.693], [5.697, 4.813, 8.474]], "O": [[7.139, 9.279, 2.844], [7.65, 4.214, 9.14], [2.304, 8.813, 0.527], [5.164, 3.797, 10.277], [8.822, 1.95, 10.197], [8.911, 4.832, 0.7], [0.76, 6.364, 4.915], [8.285, 10.118, 5.655], [5.266, 9.305, 0.968], [9.475, 4.172, 3.468], [9.254, 7.221, 8.258], [0.159, 2.327, 1.476], [6.511, 3.821, 1.984], [6.213, 7.996, 6.353], [5.086, 0.702, 2.722], [3.568, 0.471, 8.241], [6.741, 9.659, 8.41], [1.459, 8.891, 8.501], [1.752, 3.568, 4.62], [9.245, 9.969, 8.126], [3.226, 0.61, 0.216], [4.211, 8.646, 9.092], [7.103, 7.061, 1.056], [2.78, 0.607, 5.276], [10.634, 4.212, 9.326], [0.026, 10.385, 0.063], [10.195, 1.31, 4.629], [9.826, 9.537, 2.71], [1.4, 5.892, 7.569], [2.474, 3.034, 10.273], [7.853, 9.741, 0.174], [3.248, 8.652, 6.497], [0.539, 0.93, 7.148], [7.084, 2.367, 4.389], [1.39, 8.029, 2.874], [4.569, 3.1, 5.271], [8.051, 1.766, 7.399], [8.216, 1.025, 2.215], [9.395, 6.841, 2.661], [0.872, 9.332, 5.185], [6.68, 4.652, 6.469], [3.821, 6.16, 4.694], [5.376, 0.572, 6.082], [4.287, 5.761, 7.247], [9.925, 4.002, 6.641], [1.355, 5.313, 1.568], [3.479, 3.123, 2.061], [2.874, 5.732, 9.807], [4.152, 6.497, 1.595], [1.85, 0.333, 2.514], [9.785, 7.548, 0.083], [6.505, 6.667, 9.121], [2.389, 3.276, 7.244], [9.047, 7.39, 5.676], [6.198, 1.195, 10.656], [4.141, 8.949, 3.601], [6.509, 6.282, 3.866], [5.186, 2.662, 7.837]], "Sn": [[5.614, 6.201, 5.668], [6.584, 0.006, 1.477], [3.669, 1.761, 6.635], [1.74, 4.363, 8.866], [8.562, 8.39, 1.561], [8.084, 8.616, 7.002], [6.569, 2.561, 6.271], [2.066, 1.935, 1.238]], "Zn": [[2.708, 9.885, 9.707], [3.051, 4.635, 5.679], [1.037, 0.281, 4.288], [8.461, 10.522, 3.848], [1.581, 10.058, 6.881], [9.105, 3.24, 8.258], [0.747, 9.532, 1.643], [10.163, 3.393, 0.156], [8.902, 2.381, 3.622], [10.497, 6.072, 1.108], [9.629, 0.798, 0.831], [9.525, 0.485, 6.584], [4.545, 10.652, 4.477], [7.902, 0.41, 9.089], [2.339, 7.106, 1.43]]}}, "run_times": ["melt and quench on the learned potential PET-MAD-S 1.6, 2 runs (99 atoms): 2,624 to 4,159 s each on 16 vCPUs (AMD EPYC).", "r²SCAN response to a field in our DFT code, 4 runs (99 to 101 atoms): 28 to 35 s each on one H100."]}